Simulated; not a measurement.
{"formula": "Fe3Ge", "space_group": "Fm-3m", "property": "surface energy and work function", "of": {"face": "(1 0 0)", "termination": "half a plane of Fe, with FeGe at 1.44 Å beneath it as cut"}, "method": {"name": "r²SCAN on a slab", "program": "dft", "known_error": "In our r²SCAN tests on four faces of Fe and Ni, work functions were 0.25 to 1.0 eV too low, and Fe's mean surface energy matched measurement; other magnets' are untested."}, "notes": ["The slab was started in the crystal's magnetic order, and no other was tried at the face.", "The surface stress is rough: in our test on one face of a metal, it went from 0.8 to 1.9 N/m with the mesh and the thickness.", "The moments are sizes, for each element's outermost atoms, however deep those lie. Each is within a sphere whose radius is about 0.4 of its atom's shortest bond, so a change in that bond at the face changes the value by that alone.", "The cut leaves half of one plane on each side, and a face that ends in a whole plane can have very different values.", "The cut breaks 48.3 Fe–Fe (2.49 to 2.88 Å) and 36.3 Fe–Ge (2.49 to 2.88 Å) bonds per nm², for the two new faces together.", "The slab is bare and stoichiometric. A learned potential (PET-OMat) chose its cut and starting positions, from which r²SCAN relaxed it. A reconstruction may have been missed, and no other thickness was tried.", "The remaining notes are on the crystal's structure and ground state.", "A real form can lie above another if it is made at high pressure or temperature. DFT can also misrank two forms, as r²SCAN puts rutile above anatase, and hcp Co above bcc.", "r²SCAN puts the magnetic metals Cr, Fe and Co too low in energy beside many of their compounds, so one that has been made can seem unstable, most of all where that element is among its competing phases.", "r²SCAN can give a metal moments that are too large, or that the real one lacks, and can choose the wrong order."], "structure": {"cell": {"a": 5.753}, "sites": [["Fe", "4a", 0, 0, 0], ["Fe", "8c", 0.25, 0.25, 0.25], ["Ge", "4b", 0.5, 0.5, 0.5]], "relaxed_in": "r²SCAN", "starting_structure": "a calculated one from the Materials Project", "slab": {"atoms": 32, "thickness_A": 11.5, "surface_cell": {"a": 4.07, "b": 8.14, "gamma": 90.0}}}, "values": {"surface_energy_J_per_m2": 1.9, "work_function_eV": 4.21, "tensile_surface_stress_averaged_over_directions_N_per_m": 1.4, "outer_atoms_move_out_from_slab_middle_A": {"Fe": {"least": -0.37, "greatest": -0.06}}, "moment_within_spheres_of_topmost_atoms_μB": {"Fe": {"least": 2.55, "greatest": 3.02}}, "their_moment_within_spheres_in_the_crystal_μB": {"Fe": 2.41}}, "ground_state": {"method": "r²SCAN", "program": "dft", "energy_above_hull_meV_per_atom": 65, "magnetic_order": "ferromagnetic"}, "notes_on_the_results": {"notes": ["Another cut of this face gives 1.9 J/m², as the mean of its two sides.", "The remaining notes are on the crystal's structure and ground state.", "The crystal lies 65 meV per atom above another structure of this formula, one from the Materials Project in space group Pm-3m."]}, "run_times": {"this_property": ["The learned potential PET-OMat, first guess at the structure, which DFT may not use (4 atoms): 7 s on 4 vCPUs (AMD EPYC).", "The learned potential PET-OMat, screening and relaxations of candidate slabs, 3 runs (at most 96 atoms): from 14 s (1 face) to 48 s (7 faces) on 16 vCPUs, summing to 92 s.", "r²SCAN relaxation in a fixed cell, 6 runs (spin-polarised, cell with vacuum): from 82 s (16 atoms, 81 k-points, 4 steps) to 14 min (32 atoms, 54 k-points, 6 steps) on 16 vCPUs, summing to 49 min.", "r²SCAN single point, 8 runs (spin-polarised): from 90 s (16 atoms, 196 k-points, cell with vacuum) to 13 min (32 atoms, 112 k-points, cell with vacuum) on 16 vCPUs, summing to 45 min.", "r²SCAN single point, 3 runs (4 atoms, spin-polarised): from 1.9 min (4,508 k-points) to 7.0 min (4,480 k-points) on 4 vCPUs (AMD EPYC), summing to 11 min.", "Together these used 26 vCPU-hours.", "These runs were for 6 cuts of its faces together."]}}